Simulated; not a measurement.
{"formula": "Ba4In3Si", "space_group": "Pmm2", "property": "Bader charges", "method": {"name": "r²SCAN, with Bader's analysis of the density", "program": "our DFT code", "known_error": "In our tests on over 100 crystals, our DFT code's and VASP's mean charges of an element differed by 0.01 e in the median, and by about 0.3 e at most, in perchlorates, where our DFT code's match a calculation with all the electrons."}, "notes": ["Sites are numbered by element in the order of the structure's list, and are given only where an element's atoms differ by 0.05 e or more.", "A Bader charge is not an oxidation state: in a salt it's usually smaller, and in an alloy it also counts how the atoms share the space.", "Our own script averages the atoms' charges, and gives any maximum of the density on a bond between two like atoms of a non-metal or metalloid to those atoms."], "caution": "Some of these results are doubtful; see the notes after them.", "structure": {"cell": {"a": 4.762, "b": 5.047, "c": 13.106}, "sites": [["Ba", "1a", 0, 0, 0], ["Ba", "1b", 0, 0.5, 0.4913], ["Ba", "1c", 0.5, 0, 0.2619], ["Ba", "1d", 0.5, 0.5, 0.7906], ["In", "1a", 0, 0, 0.7067], ["In", "1b", 0, 0.5, 0.1938], ["In", "1c", 0.5, 0, 0.5698], ["Si", "1d", 0.5, 0.5, 0.0688]], "relaxed_in": "r²SCAN", "starting_structure": "a calculated one from the Alexandria database"}, "values": {"mean_charges_e": null}, "ground_state": {"method": "r²SCAN", "program": "our DFT code", "energy_above_hull_meV_per_atom": 39, "magnetic_order": "antiferromagnetic"}, "notes_on_the_results": {"notes": ["A run for this analysis departs from the ground state's: a moment differs by 0.19 μB. So one of the two isn't converged, or they are in different states. For that reason its figures, which follow, don't count as the crystal's values.", "Bader charges, in e, as each element's mean: Ba +1.17, In −1.05 and Si −1.52.", "Where an element's atoms differ, their charges by site are: In1 −1.15, In2 −0.86 and In3 −1.13.", "The atoms' regions have mean volumes, in Å³, of: Ba 33.9, In 45.6 and Si 42.4.", "The remaining notes are on the crystal's structure and ground state.", "Only some starts reach its moments, and DFT often gives such a metal moments that the real one lacks, so this one's may not be real.", "In its magnetic order, a distortion shifts atoms by up to 0.01 Å, which is averaged out in the structure that is given."]}, "run_times": {"this_property": ["Our DFT code, r²SCAN single point with Bader charges (16 atoms, 144 k-points, spin-polarised): 16 min on 16 vCPUs (AMD EPYC)."]}}